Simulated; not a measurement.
{"formula": "BaCl2", "space_group": "P-62m", "property": "lattice thermal conductivity", "of": {"temperature_K": 300}, "method": {"name": "the phonons' Boltzmann equation with three-phonon, four-phonon and isotope scattering, and wave-like tunnelling between branches, on forces from r²SCAN+rVV10", "program": "Our DFT code, phono3py 4.13 and FourPhonon 1.3, with our own scripts for the force constants", "known_error": "In our test of r²SCAN near 300 K on 7 crystals with such strongly damped phonons, it was typically a factor of 1.4 from the measured value, and mostly too low."}, "notes": ["The conductivity is a mean over directions, for the perfect lattice as it is at 0 K, whether or not that survives to this temperature.", "The force constants were fitted to the forces in 100 randomly displaced supercells, with Born charges found by perturbation theory in our DFT code with r²SCAN.", "The strongest bonds set the cubic forces' share, which says little of a loosely held atom.", "The carriers' medians are weighted by the heat that each mode carries, and that of the free path needn't be the product of the other two. These medians follow whichever modes still carry the heat, so more scattering can raise them.", "Branches are counted from the lowest at each wavevector.", "The phonons' mesh has 1,215 wavevectors, and a listed mode's share of the heat is that of all its equivalent wavevectors together. The modes nearest Γ also stand for the longer waves that the mesh misses, so their shares, and those of the lowest frequencies, depend on the mesh.", "Tunnelling between branches is in the conductivity, and is left out of the shares of the heat and of the medians.", "An element's sites are numbered in the order in which the structure lists them.", "Wavevectors q are in the reciprocal axes of the conventional cell.", "The remaining notes are on the crystal's structure and ground state.", "The gap of a halide in r²SCAN+rVV10 is typically 25 to 35% too narrow, by our tests."], "caution": "Some of these results are doubtful; see the notes after them.", "values": {"conductivity_W_per_m_K": 0.83, "conductivity_by_axis_W_per_m_K": {"a": 0.81, "b": 0.81, "c": 0.87}, "isotopically_pure_conductivity_W_per_m_K": 0.84, "conductivity_in_100_nm_grains_W_per_m_K": 0.7, "conductivity_by_axis_within_one_100_nm_grain_W_per_m_K": {"a": 0.68, "b": 0.68, "c": 0.74}, "frequency_below_which_heat_is_carried_in_100_nm_grains_cm-1": {"50%": 41, "90%": 127}, "percent_of_heat_by_the_lowest_three_branches_in_100_nm_grains": 60, "lattice_thermal_diffusivity_mm2_per_s": 0.6, "isochoric_heat_capacity_MJ_per_m3_K": 1.39, "heat_carriers": {"median_free_path_nm": 9.9, "median_speed_km_per_s": 2.0, "median_lifetime_ps": 4.8, "percent_of_heat_capacity_that_carries_half_the_heat": 0.96}, "frequency_below_which_heat_is_carried_cm-1": {"50%": 35, "90%": 108}, "percent_of_heat_by_frequency_cm-1": {"0 to 20": 21, "20 to 40": 35, "40 to 60": 16, "60 to 80": 12, "80 to 100": 4, "100 to 120": 3, "120 to 140": 2, "140 to 160": 2, "160 to 180": 1, "over 180": 4}, "percent_of_heat_by_branch": {"1": 25, "2": 20, "3": 23, "4": 4, "5": 4, "6": 4, "7 to 27": 20}, "modes_that_carry_the_most_heat": [{"branch": 3, "at": "q = (1/9, 0, 0)", "equivalent_wavevectors": 6, "frequency_cm-1": 21, "speed_km_per_s": 3.9, "lifetime_ps": 21, "percent_of_heat": 6.9}, {"branch": 1, "at": "q = (1/9, 0, 1/15)", "equivalent_wavevectors": 12, "frequency_cm-1": 14, "speed_km_per_s": 2.0, "lifetime_ps": 39, "percent_of_heat": 5.7}, {"branch": 1, "at": "q = (1/9, 0, 0)", "equivalent_wavevectors": 6, "frequency_cm-1": 11, "speed_km_per_s": 2.1, "lifetime_ps": 46, "percent_of_heat": 4.6}, {"branch": 3, "at": "q = (1/9, 0, 1/15)", "equivalent_wavevectors": 12, "frequency_cm-1": 28, "speed_km_per_s": 3.8, "lifetime_ps": 7.8, "percent_of_heat": 4.1}, {"branch": 3, "at": "q = (0, 0, 1/15)", "equivalent_wavevectors": 2, "frequency_cm-1": 18, "speed_km_per_s": 3.7, "lifetime_ps": 33, "percent_of_heat": 3.3}, {"branch": 2, "at": "q = (1/9, 0, 1/15)", "equivalent_wavevectors": 12, "frequency_cm-1": 15, "speed_km_per_s": 2.0, "lifetime_ps": 15, "percent_of_heat": 2.4}, {"branch": 2, "at": "q = (1/9, 0, 0)", "equivalent_wavevectors": 6, "frequency_cm-1": 12, "speed_km_per_s": 2.1, "lifetime_ps": 21, "percent_of_heat": 2.1}, {"branch": 3, "at": "q = (1/9, 1/9, 0)", "equivalent_wavevectors": 6, "frequency_cm-1": 37, "speed_km_per_s": 3.9, "lifetime_ps": 6.0, "percent_of_heat": 1.5}], "heat_capacity_weighted_anharmonic_linewidth_percent_of_frequency": 5.4, "cubic_forces_at_classical_thermal_displacements_percent_of_harmonic": 21, "four_phonon_percent_of_heat_carrying_phonons_scattering": 13, "tunnelling_percent_of_conductivity": 20}, "structure": {"cell": {"a": 8.052, "c": 4.613}, "sites": [["Ba", "1a", 0, 0, 0], ["Ba", "2d", "1/3", "2/3", 0.5], ["Cl", "3f", 0.4109, 0, 0], ["Cl", "3g", 0.7439, 0, 0.5]], "relaxed_in": "r²SCAN+rVV10", "starting_structure": "a calculated one from the Materials Project"}, "ground_state": {"method": "r²SCAN+rVV10", "program": "our DFT code", "energy_above_hull_meV_per_atom": 0, "magnetic_order": "none"}, "repeats": [{"of": "the phonons' Boltzmann equation", "report": ["Lattice thermal conductivity at 300 K: 0.84 W/(m K), as a mean over directions. phono3py solved the phonons' Boltzmann equation with three-phonon and isotope scattering, and FourPhonon's rates of four-phonon scattering. The force constants were fitted to the forces of VASP's r²SCAN+rVV10 in 100 randomly displaced supercells, with Born charges found by perturbation theory in our DFT code with r²SCAN. VASP repeated the displaced supercells, on our DFT code's structure, and its restoring forces differ by 0.4%. The whole fit was made again, to its forces alone.", "It is 0.81 in the plane of a and b, and 0.89 along c.", "The heat capacity is 1.39 MJ/(m³ K). In displacements as large as classical thermal motion's, the cubic forces are 21% of the harmonic ones. The strongest bonds set that figure, which says little of a loosely held atom. Over all the modes, most of which carry little heat, the phonons' widths are on average 5.3% of their frequencies. Four-phonon collisions make 13% of the scattering of those that carry the heat.", "Half of the heat is carried by phonons below 34 cm⁻¹, and nine tenths below 108, in a spectrum that reaches 236. Half is carried by free paths of over 10.0 nm, in modes that hold 1.0% of the heat capacity. Half is carried by phonons that are faster than 2.0 km/s, and half by those that live longer than 4.4 ps. These medians follow whichever modes still carry the heat, so more scattering can raise them.", "It would be 13% higher without four-phonon scattering, 1% higher with one isotope of each element, and the same by relaxation times. Tunnelling between modes gives 20% of it, or 0.17 W/(m K), which is left out of the shares of the heat above. Our own correction for the longest sound waves, which phono3py's mesh samples poorly, gives 10% of it. In grains of 100 nm, whose walls scatter every phonon, it is 0.71 W/(m K), or 85% as much. That includes 0.17 W/(m K) of tunnelling, which was calculated again with the walls' scattering added to the modes' widths. Tunnelling isn't calculated again for the mean values without four-phonon scattering and with one isotope of each element, but is held at 0.17 W/(m K).", "At 300 K its phonons are strongly damped. Heat then also shifts their frequencies, which is left out, and can change the value by a third or more.", "Any Born charges are our DFT code's, and the same programs solved the Boltzmann equation for both."], "run_times": {"this_calculation": ["phono3py and FourPhonon, phonon Boltzmann transport with three-phonon scattering and randomly sampled four-phonon processes, after a fit of force constants to given forces (9 atoms, 1,215 three-phonon q-points): 3.6 min on 16 vCPUs (AMD EPYC)."]}}], "notes_on_the_results": {"notes": ["The conductivity would be 12% higher without four-phonon scattering, and unchanged in the relaxation-time approximation.", "Our own correction for the longest sound waves, which phono3py's mesh samples poorly, gives 10% of the conductivity.", "The grains' walls are taken to scatter every phonon. The conductivity in grains includes 0.17 W/(m K) of tunnelling, which was calculated again with the walls' scattering added to the modes' widths. The values by axis within one grain include tunnelling.", "Tunnelling isn't calculated again for the mean values without four-phonon scattering and with one isotope of each element, but is held at 0.17 W/(m K).", "By the fitted force constants, the lowest optical mode at Γ is 47 cm⁻¹, moving the atoms mostly along c, with 100% of its kinetic energy on Ba (100% on Ba2); and the lowest mode of the waves that double the cell, at M, is 39 cm⁻¹, moving the atoms mostly along c, with 94% of its kinetic energy on Ba (94% on Ba2). Under 40 cm⁻¹ the fit can be off by tens of cm⁻¹, and can hide a weak instability. A mode can be low because its atoms are heavy, so these shares needn't show which atom is held most loosely.", "At 300 K its phonons are strongly damped. Heat then also shifts their frequencies, which is left out, and can change the value by a third or more.", "A separate calculation of its harmonic spectrum, by frozen waves, found no imaginary mode at its own wavevectors."]}, "run_times": {"this_property": ["Our DFT code, r²SCAN+rVV10 single point, 66 runs: from 10 s (36 atoms, 2 k-points) to 27 s (36 atoms, 4 k-points) on 4 vCPUs (Intel Xeon), summing to 19 min.", "Our DFT code, r²SCAN+rVV10 single point, 38 runs: from 6 s (45 atoms, 4 k-points) to 35 s (45 atoms, 6 k-points) on 16 vCPUs, summing to 5.7 min.", "Our DFT code, r²SCAN DFPT permittivity and Born charges with their ground state (9 atoms, 45 k-points, further k-points of its own for the field's response): 41 s on 4 vCPUs (Intel Xeon).", "phono3py and FourPhonon, phonon Boltzmann transport with three-phonon scattering and randomly sampled four-phonon processes, after a fit of force constants to given forces (9 atoms, 1,215 three-phonon q-points): 3.8 min on 16 vCPUs (AMD EPYC)."]}}